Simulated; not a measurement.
{"formula": "Zn2Ti3O8", "space_group": "C2/m", "property": "refractive index and optical absorption", "method": {"name": "r²SCAN by independent particles, moved to HSE06's gap, without excitons, local fields, phonons or spin–orbit coupling", "program": "dft", "known_error": "In our tests on 54 crystals with direct gaps over 1.2 eV, it missed the refractive index measured below the gap by 3% on average, while Abbe numbers were about a quarter too high, and absorption near the edge was often only half the measured."}, "notes": ["The onsets share the error of HSE06's gap. In our tests on 25 oxides of early transition metals to which it gave 2 to 4 eV, HSE06 missed the measured gap, mostly an edge of absorption, by 0.4 eV on average, and was usually too wide.", "The remaining notes are on the crystal's structure and ground state.", "The gap in r²SCAN is typically 20 to 30% too narrow, by our tests."], "caution": "The crystal's structure or ground state is in some doubt; see the notes after the results.", "structure": {"cell": {"a": 11.448, "b": 5.997, "c": 5.074, "beta": 124.07}, "sites": [["Zn", "4i", 0.3157, 0, 0.7854], ["Ti", "2a", 0, 0, 0], ["Ti", "4h", 0, 0.2661, 0.5], ["O", "4i", 0.1112, 0, 0.4728], ["O", "4i", 0.3898, 0, 0.5052], ["O", "8j", 0.1062, 0.2319, 0.9551]], "relaxed_in": "r²SCAN", "starting_structure": "a calculated one from the Materials Project"}, "values": {"refractive_index_at_long_wavelengths": 2.18, "electronic_permittivity": 4.77, "refractive_index_at_589_nm": 2.26, "refractive_index_at_589_nm_by_polarisation": {"nearly perpendicular to the bc plane": 2.12, "along b": 2.31, "at 8° from c": 2.34}, "birefringence_at_long_wavelengths": 0.199, "birefringence_at_589_nm": 0.223, "abbe_number": 22, "onset_of_direct_absorption_at_1_per_μm_eV": 4.31, "onset_above_band_gap_eV": 0.38, "onset_of_direct_absorption_at_10_per_μm_eV": 4.67, "direct_absorption_at_589_nm_per_μm": 0, "efficiency_of_an_ideal_solar_cell_0.5_μm_thick_by_direct_absorption_percent": 0.0}, "ground_state": {"method": "r²SCAN", "program": "dft", "energy_above_hull_meV_per_atom": 47, "magnetic_order": "none"}, "notes_on_the_results": {"notes": ["Every transition is moved up by 1.22 eV, which makes the least direct gap 4.07 eV, as in HSE06. The band gap in HSE06 is 3.93 eV, and without phonons nothing is absorbed between the two.", "The transition across r²SCAN's least direct gap, at Γ, is weak: its Kane energy 2|p|²/m is 0.09 eV, as a mean over polarisations. The first transition at that point whose mean Kane energy is 1 eV or more lies 1.09 eV higher.", "Some polarisation reaches 1 per μm at 4.22 eV, and at 4.41 eV all of them do, a spread of 0.20 eV. The first polarisation lies at 9° from a and the last along b, 90° apart.", "Up to 11 eV, the mean ε₂, smoothed, has peaks of 7.9 at 5.6 eV and 6.5 at 9.0 eV.", "The remaining notes are on the crystal's structure and ground state.", "The crystal's relaxation moved far from the starting structure.", "The crystal lies 47 meV per atom above another structure of this formula, one from the Materials Project in space group P4_332."]}, "run_times": {"this_property": ["HSE06 single point with band energies (13 atoms, 64 k-points, bands at 1 k-point): 21 s on 16 vCPUs (AMD EPYC).", "r²SCAN single point with independent-particle optics, 2 runs (13 atoms, 126 k-points): 17 s (1 k-point for the optics, 35 empty bands) and 4.0 min (50 empty bands) on 4 vCPUs (AMD EPYC).", "Together these used 23 vCPU-minutes."]}}